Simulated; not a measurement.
{"formula": "MgMn6As4", "space_group": "P-6m2", "property": "orbital make-up of the electronic states", "method": {"name": "r²SCAN, with Löwdin's projections of the states", "program": "our DFT code", "known_error": "In our tests on 61 crystals, our DFT code and VASP agreed within 0.05 eV on a centre and 1 point on a share nine times in ten, but another choice of orbitals often changes a share by 10 to 60% of itself, and typically moves a centre by 0.1 eV, or by 0.3 for an early metal's d and 0.7 for a metal's p."}, "notes": ["Our DFT code projects the states on free atoms' orbitals, made orthogonal by Löwdin's method, and our own script averages over energy, so counts and shares are approximate.", "A shell's centre is the mean energy of the middle 80% of its filled states, over all its element's atoms, and its marks are the means around their 10% and 90% points. Its count includes its share of the bonds, so a formally empty shell has one too.", "Energies are from the Fermi level, and states are counted down to −12 eV, or −17 for As 4s and As 4p. A shell may have gaps between its marks, so its centre is a mean and needn't be a level. Weight in a distant band can pull a mark far out, and the centre too.", "Densities of states are of both spins, and are converged to about 5%, except beside narrow peaks and in dips. Those at the Fermi level are averaged over about 0.1 eV, so beside a steep edge they take in its tail.", "The rest of the states lies in shells that aren't named, such as most elements' outer s, or in no orbital, as between the atoms. Most metals' empty p shells aren't projected on, so their neighbours' counts and shares take in part of that weight.", "The remaining notes are on the crystal's structure and ground state.", "A non-collinear magnetic order, of which none was calculated, may be lower.", "r²SCAN can give a metal moments that are too large, or that the real one lacks, and can choose the wrong order.", "r²SCAN's large moments on Mn made several metals' volumes over 5% too large in our tests."], "caution": "The crystal's structure or ground state is in some doubt; see the notes after the results.", "values": {"filled_shells": {"Mn 3d": {"electrons_per_atom": 5.6, "centre_eV": -3.22, "lower_mark_eV": -5.0, "upper_mark_eV": -1.2}, "As 4s": {"electrons_per_atom": 1.7, "centre_eV": -12.03, "lower_mark_eV": -13.0, "upper_mark_eV": -7.9}, "As 4p": {"electrons_per_atom": 4.3, "centre_eV": -4.11, "lower_mark_eV": -6.4, "upper_mark_eV": -1.3}}, "states_at_the_fermi_level_per_eV_per_atom": 0.5, "mean_states_per_eV_per_atom_in_ranges_from_the_fermi_level": {"−1.5 to 0 eV": 0.45, "−0.3 to 0 eV": 0.36, "0 to 0.3 eV": 0.55, "0 to 1.5 eV": 0.64}, "shares_at_the_fermi_level_percent": {"Mn 3d": 68, "As 4p": 14, "As 4s": 1, "the rest": 17}, "states_at_the_fermi_level_per_eV_per_atom_of_its_element": {"Mn 3d": 0.62, "As 4s": 0.015, "As 4p": 0.19}}, "structure": {"cell": {"a": 7.503, "c": 3.709}, "sites": [["Mg", "1a", 0, 0, 0], ["Mn", "3j", 0.5389, 0.4611, 0], ["Mn", "3k", 0.2007, 0.7993, 0.5], ["As", "1c", "1/3", "2/3", 0], ["As", "3k", 0.8258, 0.1742, 0.5]], "relaxed_in": "r²SCAN", "starting_structure": "a calculated one from the Alexandria database"}, "ground_state": {"method": "r²SCAN", "program": "our DFT code", "energy_above_hull_meV_per_atom": 61, "magnetic_order": "ferrimagnetic", "kind_of_order_is_decided_in_this_method": false}, "notes_on_the_results": {"notes": ["Within 1.5 eV of the Fermi level the density of states, per eV and atom and averaged over about 0.1 eV, is highest (0.91) at the upper end of that range. Within 1.5 eV of the Fermi level it is lowest (0.26) at −0.30 eV.", "The remaining notes are on the crystal's structure and ground state.", "The magnetic order is undecided, since the lowest states are too close to rank with confidence.", "In its magnetic order, a distortion strains the crystal by up to 0.3% and shifts atoms by up to 0.10 Å, which is averaged out in the structure that is given."]}, "run_times": {"this_property": ["Our DFT code, r²SCAN single point with density of states (11 atoms, 360 k-points, 1,800-point k-mesh for the density of states, spin-polarised): 2.4 min on 16 vCPUs (AMD EPYC)."]}}